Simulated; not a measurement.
{"subject": "A step of wet etching: the Al–O bond of Al(OH)F(H₂O)–OAl(OH)₂(H₂O), attacked in water by HCl, with 3 further water molecules", "context": "The cluster is a free molecule that stands for one site of Al₂O₃, with no lattice to hold it. A metal starts with at most four neighbours here, fewer than it has in many solids, and so may react far more easily than its film. Its levels include its uptake of water, which is taken to be fast, so they aren't like for like with a nonmetal's. It can take up only the case's own few waters, which it shares with any second metal, so it may still have too few. The etchant is met in hydrochloric acid and the SC-2 clean. Clusters and etchants are crossed systematically, so this needn't be a workable etch, and one step's rate isn't a film's etch rate.", "cluster_smiles": "[OH][Al]([OH])(<-[OH2])[O:2][Al:1]([OH])(<-[OH2])[F]", "etchant_smiles": "[ClH:3]", "numbered_atoms": "1 is the centre, 2 leaves it, and 3 or an atom like it attacks. Protons on N, O, S and halogens are free to move, so the names are of the starting forms.", "total_charge": 0, "method": {"search": "A learned potential (OrbMol-v2), with a correction for the solvent that we fitted to DFT, searched at random for the complexes, intermediates and saddles, with protons passing directly or by way of the other molecules. It kept only paths on which the named etchant breaks the named bond, though a water may bind the centre too, and which leave the cluster's other bonds whole. So an attack by another of the molecules, on another bond or on a capping group may be faster. It also left out structures with a further bridge to a metal, which can be much lower. Most of that search ran on a quicker network that we taught to copy the potential, which then refined the lowest. A second search tried more of the waters on each metal, and other ways of sharing them and their protons, at the minima and saddles of the likelier paths, and a third did so again at those that then seemed to decide the barrier. DFT converged those that seemed clearly lower, and ωB97M-V chose among them. B3LYP-D4 binds each of a metal's ligands about 10 kJ/mol more weakly than ωB97M-V. That, and its liking for H₃O⁺, were then allowed for in choosing those forms, the paths and the side wells. All structures are closed shells, so no path by way of radicals, or of the solid's own electrons and holes, was searched.", "structures_and_vibrations": "B3LYP-D4 in PySCF, in a C-PCM continuum of water with SMD's radii (but at least 2 Å for metals), then converged the lowest candidates, followed each saddle downhill to both its ends by relaxations in short steps, and gave the vibrations, by differences of its forces. Its basis is def2-SVP on H to F, and def2-TZVP on heavier atoms without the main groups' f functions, with diffuse functions on N, chalcogens and halogens. Every structure, vibration and energy here is from DFT or beyond. ", "energies": "Final energies are single points by PySCF, in the def2-TZVPD basis with density fitting, in SMD's continuum of water at 25 °C, with SMD18's radii for Br and I and at least 2 Å for each metal. Elements past Kr have def2's scalar-relativistic core potentials, and there is no other relativity, no spin–orbit coupling and no counterpoise correction. The second continuum is C-PCM, with 1.2 times the van der Waals radii (1.32 Å for H, and at least 2.4 Å for metals) and no surface tensions. The values in a vacuum are on the same structures. There most ions with two or more negative charges don't bind their last electrons, which only the basis holds in. CCSD(T) is a composite estimate of its basis limit in a vacuum, with ωB97M-V's solvation energy added: Hartree–Fock in quadruple zeta, MP2's correlation extrapolated from triple and quadruple zeta (both by PySCF), and Psi4's DLPNO-CCSD(T) less its local MP2 in triple zeta, with its normal cut-offs, but for a tight one on pairs and looser ones on triples. The bases are jun-cc-pV(n+d)Z for H, B to F and Al to Cl, cc-pwCVnZ for the d block, and aug-cc-pwCVnZ less its highest diffuse shell for the heavier p block, with core potentials from Cu on. The d block's outer cores and the heavier p block's d shells are correlated, and other cores are frozen. On 14 small reactions of ours, the local approximation was 0.014 eV (0.6% of their mean size) from canonical CCSD(T) on average, and at most 0.04 eV (3%), and bound every complex a little too weakly.", "charges_and_bond_orders": "Charges, Wiberg's bond orders (both in intrinsic atomic orbitals) and frontier levels are ωB97M-V's in SMD. Atoms are numbered by their lines in that point's own structure, and angles are in degrees.", "free_energies": "A free energy adds to each method's energy the zero-point and thermal terms of a rigid rotor and harmonic oscillator, with Grimme's free-rotor entropy for soft modes, at 1 mol/L. Each state is the lowest arrangement that was found for it, with no symmetry number or entropy of conformers, so values are for one bond. Changes of conformer and of hydrogen bonds, the moves of protons away from an intermediate's centre or within the reactants' and products' complexes, and a metal's uptake of water are all taken to be fast.", "barriers_and_rates": "The barrier is the largest rise in free energy along the path, from the separate reactants, their complex, or any intermediate that is reached before that rise's top. B3LYP-D4, with estimated thermal terms, judges which minima off the path are so reached. But where such a minimum seemed deep enough to raise the barrier, and its way in lay within about 30 kJ/mol of that top, ωB97M-V at 25 °C settles it for all methods. Every method's barrier is along the path that is lowest by ωB97M-V, which needn't be its own lowest. Rates are Eyring's, with no tunnelling or recrossing. The continuum is that of pure water at 25 °C at every temperature, which is a rough stand-in for a hot or concentrated bath, and its own entropy is counted in the energy. Bringing molecules together costs a gas's entropy here, so a barrier from the separate reactants probably grows too fast with temperature, by roughly 15 kJ/mol in 100 K, and these rates give no reliable activation energy."}, "known_errors": "These calculations missed their check against measurements, in every method. On 31 measured rates of molecules in water, ωB97M-V's barriers are 13 kJ/mol (17%) off on average, which is over a hundredfold in rate. It orders 49 of 53 clearly different pairs of molecules' rates rightly, but its differences are about as far off as the measured ones are large. Against 19 etch rates of Si, Ge and their compounds, each taken as one site's barrier, it's 27 kJ/mol (30%) off, and orders only 16 of 21 clear pairs rightly, so it doesn't predict selectivities. Its 22 activation energies are 30 kJ/mol (51%) too low on average. No molecule tested an oxidation, fluoride's attack on Si, or any bond of Si or Ge but Si–O, and nothing tested HfO₂, ZrO₂, a low-k film or any III–V compound but AlN. For metals, ωB97M-V's barriers are 15 kJ/mol (29%) too low on average for eight exchanges on dissolved Al and Ga. Against nine etch rates of metals' oxides they are 44 (54%) too low, and order only 8 of 14 clear pairs rightly. In our own tests, three new searches in place of the one, with an earlier and less thorough way of following them up, moved 102 barriers by 4 kJ/mol (6%) on average, 13 of them by over 10, and by at most 26. Converging and vibrating the structures again in a triple-zeta basis on every atom moved 21 smaller cases' barriers by 1.2 kJ/mol (1.4%) on average, and by at most 4. The forces leave out the grid's response. Adding it, on a finer grid, moved 34 structures' free energies by 0.3 kJ/mol on average (0.4% of a typical barrier), and by at most 3.", "separate_reactants": {"about": "The zero of every level is the cluster alone at 1 mol/L, and the etchant together with its waters at 1 mol/L, each in the continuum. That leaves out the coming together of Cl⁻ and H₃O⁺ from a dilute bath, whose free energy is +22 kJ/mol by ωB97M-V at 1 mol/L, from three waters round each. The cluster's form has OH(Al) and OH(Al)(Al) in place of the named form's O(Al)(Al) and OH₂(Al), since none was found that is clearly lower by ωB97M-V. Its metal has taken up no more water there, so the other levels include any that it then binds.", "cluster": {"centre": "Al6", "centre's_charge": 1.63, "centre's_neighbours": [{"atoms": "Al6–O5", "group": "OH(Al), which leaves", "length_ang": 1.831, "bond_order": 0.42, "charge": -0.9, "hydrogen_bonds_accepted": 0}, {"atoms": "Al6–O7", "group": "OH", "length_ang": 1.731, "bond_order": 0.67, "charge": -0.99, "hydrogen_bonds_accepted": 0, "angle_from_the_leaving_atom": 112}, {"atoms": "Al6–O8", "group": "OH", "length_ang": 1.767, "bond_order": 0.54, "charge": -0.9, "hydrogen_bonds_accepted": 1, "angle_from_the_leaving_atom": 100}, {"atoms": "Al6–F9", "group": "F", "length_ang": 1.7, "bond_order": 0.56, "charge": -0.66, "hydrogen_bonds_accepted": 0, "angle_from_the_leaving_atom": 107}], "highest_filled_eV": -11.064, "lowest_empty_eV": 0.418}, "etchant_with_its_waters": {"molecules": "Cl⁻ + H₃O⁺ + 2 H₂O", "highest_filled_eV": -9.665}}, "mechanism": "binding first: the metal takes a new group, beside its waters or in place of one, and the bond breaks afterwards", "lowest_path_found": [{"point": "the reactants' complex", "molecules": "Al₂H₁₂O₈F⁺ + Cl⁻ + H₂O", "free_energy_at_25_C_kJ_per_mol": {"ωB97M-V": -69.5, "PBE0-D3(BJ)": -58.3, "r²SCAN-D4": -67.5, "LC-ωPBE-D3(BJ)": -65.1, "ωB97M-V in C-PCM": -87.1}, "energy_without_thermal_terms_by_ωB97M-V_kJ_per_mol": -147.7, "centre": "Al6", "centre's_charge": 1.52, "centre's_neighbours": [{"atoms": "Al6–O5", "group": "OH(Al), which leaves", "length_ang": 1.879, "bond_order": 0.39, "charge": -0.91, "hydrogen_bonds_accepted": 0}, {"atoms": "Al6–O7", "group": "OH₂", "length_ang": 1.955, "bond_order": 0.35, "charge": -0.72, "hydrogen_bonds_accepted": 0, "angle_from_the_leaving_atom": 88}, {"atoms": "Al6–O8", "group": "OH₂", "length_ang": 1.936, "bond_order": 0.36, "charge": -0.72, "hydrogen_bonds_accepted": 0, "angle_from_the_leaving_atom": 90}, {"atoms": "Al6–F9", "group": "F", "length_ang": 1.742, "bond_order": 0.5, "charge": -0.69, "hydrogen_bonds_accepted": 0, "angle_from_the_leaving_atom": 179}, {"atoms": "Al6–O12", "group": "OH₂", "length_ang": 1.966, "bond_order": 0.34, "charge": -0.7, "hydrogen_bonds_accepted": 0, "angle_from_the_leaving_atom": 89}, {"atoms": "Al6–O13", "group": "OH₂", "length_ang": 1.949, "bond_order": 0.35, "charge": -0.72, "hydrogen_bonds_accepted": 0, "angle_from_the_leaving_atom": 89}]}, {"point": "saddle 1", "what": "Between the two ends of its descents, Al6–Cl10 forms.", "unstable_mode_per_cm": "45i", "that_mode_mostly_changes": ["Al6–Cl10"], "free_energy_at_25_C_kJ_per_mol": {"ωB97M-V": -23.4, "PBE0-D3(BJ)": -17.9, "r²SCAN-D4": -23.3, "LC-ωPBE-D3(BJ)": -20.4, "ωB97M-V in C-PCM": -48.4}, "energy_without_thermal_terms_by_ωB97M-V_kJ_per_mol": -93.1, "centre": "Al6", "centre's_charge": 1.55, "centre's_neighbours": [{"atoms": "Al6–O5", "group": "OH(Al), which leaves", "length_ang": 1.831, "bond_order": 0.41, "charge": -0.92, "hydrogen_bonds_accepted": 0}, {"atoms": "Al6–O7", "group": "OH₂", "length_ang": 1.863, "bond_order": 0.4, "charge": -0.74, "hydrogen_bonds_accepted": 0, "angle_from_the_leaving_atom": 98}, {"atoms": "Al6–F9", "group": "F", "length_ang": 1.72, "bond_order": 0.54, "charge": -0.67, "hydrogen_bonds_accepted": 0, "angle_from_the_leaving_atom": 156}, {"atoms": "Al6–Cl10", "group": "Cl", "length_ang": 3.37, "bond_order": 0.14, "charge": -0.8, "hydrogen_bonds_accepted": 1, "angle_from_the_leaving_atom": 61}, {"atoms": "Al6–O12", "group": "OH₂", "length_ang": 1.894, "bond_order": 0.39, "charge": -0.72, "hydrogen_bonds_accepted": 0, "angle_from_the_leaving_atom": 88}, {"atoms": "Al6–O13", "group": "OH₂", "length_ang": 1.89, "bond_order": 0.4, "charge": -0.72, "hydrogen_bonds_accepted": 0, "angle_from_the_leaving_atom": 88}]}, {"point": "intermediate 1", "what": "an intermediate with the bond whole, and a new group other than water on the metal", "molecules": "Al₂H₁₀O₇ClF + 2 H₂O", "free_energy_at_25_C_kJ_per_mol": {"ωB97M-V": -57.5, "PBE0-D3(BJ)": -46.9, "r²SCAN-D4": -52.3, "LC-ωPBE-D3(BJ)": -55.7, "ωB97M-V in C-PCM": -80.2}, "energy_without_thermal_terms_by_ωB97M-V_kJ_per_mol": -129.5, "centre": "Al6", "centre's_charge": 1.39, "centre's_neighbours": [{"atoms": "Al6–O5", "group": "OH(Al), which leaves", "length_ang": 1.9, "bond_order": 0.37, "charge": -0.89, "hydrogen_bonds_accepted": 0}, {"atoms": "Al6–O7", "group": "OH₂", "length_ang": 1.956, "bond_order": 0.34, "charge": -0.73, "hydrogen_bonds_accepted": 0, "angle_from_the_leaving_atom": 89}, {"atoms": "Al6–F9", "group": "F", "length_ang": 1.747, "bond_order": 0.49, "charge": -0.69, "hydrogen_bonds_accepted": 0, "angle_from_the_leaving_atom": 178}, {"atoms": "Al6–Cl10", "group": "Cl", "length_ang": 2.357, "bond_order": 0.59, "charge": -0.59, "hydrogen_bonds_accepted": 0, "angle_from_the_leaving_atom": 87}, {"atoms": "Al6–O12", "group": "OH₂", "length_ang": 1.957, "bond_order": 0.35, "charge": -0.72, "hydrogen_bonds_accepted": 0, "angle_from_the_leaving_atom": 90}, {"atoms": "Al6–O13", "group": "OH₂", "length_ang": 1.935, "bond_order": 0.35, "charge": -0.72, "hydrogen_bonds_accepted": 0, "angle_from_the_leaving_atom": 88}]}, {"point": "saddle 2", "what": "Between the two ends of its descents, Al6–O5 breaks.", "unstable_mode_per_cm": "56i", "that_mode_mostly_changes": ["O5–Al6"], "free_energy_at_25_C_kJ_per_mol": {"ωB97M-V": -6.5, "PBE0-D3(BJ)": 9.6, "r²SCAN-D4": -1.1, "LC-ωPBE-D3(BJ)": -2.6, "ωB97M-V in C-PCM": -24.0}, "energy_without_thermal_terms_by_ωB97M-V_kJ_per_mol": -78.4, "centre": "Al6", "centre's_charge": 1.41, "centre's_neighbours": [{"atoms": "Al6–O5", "group": "OH(Al), which leaves", "length_ang": 2.993, "bond_order": 0.07, "charge": -0.91, "hydrogen_bonds_accepted": 1}, {"atoms": "Al6–O7", "group": "OH", "length_ang": 1.761, "bond_order": 0.56, "charge": -0.92, "hydrogen_bonds_accepted": 1, "angle_from_the_leaving_atom": 74}, {"atoms": "Al6–F9", "group": "F", "length_ang": 1.706, "bond_order": 0.54, "charge": -0.67, "hydrogen_bonds_accepted": 0, "angle_from_the_leaving_atom": 74}, {"atoms": "Al6–Cl10", "group": "Cl", "length_ang": 2.206, "bond_order": 0.75, "charge": -0.51, "hydrogen_bonds_accepted": 0, "angle_from_the_leaving_atom": 179}, {"atoms": "Al6–O13", "group": "OH", "length_ang": 1.761, "bond_order": 0.56, "charge": -0.92, "hydrogen_bonds_accepted": 1, "angle_from_the_leaving_atom": 73}]}, {"point": "the products' complex", "molecules": "AlH₈O₄ClF⁺ + AlH₄O₄⁻ + H₂O", "free_energy_at_25_C_kJ_per_mol": {"ωB97M-V": -39.7, "PBE0-D3(BJ)": -27.6, "r²SCAN-D4": -34.7, "LC-ωPBE-D3(BJ)": -37.1, "ωB97M-V in C-PCM": -58.5}, "energy_without_thermal_terms_by_ωB97M-V_kJ_per_mol": -108.5, "centre": "Al6", "centre's_charge": 1.38, "centre's_neighbours": [{"atoms": "Al6–O5", "group": "OH(Al), which leaves", "length_ang": 4.002, "bond_order": 0, "charge": -0.93, "hydrogen_bonds_accepted": 1}, {"atoms": "Al6–O7", "group": "OH₂", "length_ang": 1.905, "bond_order": 0.38, "charge": -0.75, "hydrogen_bonds_accepted": 0}, {"atoms": "Al6–O8", "group": "OH₂", "length_ang": 1.925, "bond_order": 0.37, "charge": -0.73, "hydrogen_bonds_accepted": 0}, {"atoms": "Al6–F9", "group": "F", "length_ang": 1.755, "bond_order": 0.47, "charge": -0.7, "hydrogen_bonds_accepted": 0}, {"atoms": "Al6–Cl10", "group": "Cl", "length_ang": 2.344, "bond_order": 0.6, "charge": -0.59, "hydrogen_bonds_accepted": 0}, {"atoms": "Al6–O12", "group": "OH₂", "length_ang": 1.94, "bond_order": 0.35, "charge": -0.73, "hydrogen_bonds_accepted": 0}, {"atoms": "Al6–O13", "group": "OH₂", "length_ang": 1.977, "bond_order": 0.33, "charge": -0.71, "hydrogen_bonds_accepted": 0}]}], "barrier": {"at_25_C_kJ_per_mol": {"ωB97M-V": 63.0, "PBE0-D3(BJ)": 67.8, "r²SCAN-D4": 66.4, "LC-ωPBE-D3(BJ)": 62.5, "ωB97M-V in C-PCM": 63.1}, "range_over_the_methods_kJ_per_mol": 5.3, "that_range_as_percent_of_ωB97M-V's_barrier": 8, "by_ωB97M-V_it_runs": "from the reactants' complex to saddle 2", "its_parts_by_ωB97M-V_kJ_per_mol": {"energy_in_a_vacuum": 78.2, "the_continuum": -8.9, "zero_point_energy": -4.4, "thermal_enthalpy": 1.2, "minus_T_times_entropy": -3.1}, "the_same_rise_by_the_structures'_B3LYP-D4_kJ_per_mol": 69.0}, "rates": [{"celsius": 25, "barrier_by_ωB97M-V_kJ_per_mol": 63.0, "log10_of_the_rate_per_second_with_1_mol_per_L_of_etchant_with_its_parts_together": {"ωB97M-V": 1.8, "PBE0-D3(BJ)": 0.9, "r²SCAN-D4": 1.2, "LC-ωPBE-D3(BJ)": 1.8, "ωB97M-V in C-PCM": 1.7}}, {"celsius": 80, "barrier_by_ωB97M-V_kJ_per_mol": 62.5, "log10_of_the_rate_per_second_with_1_mol_per_L_of_etchant_with_its_parts_together": {"ωB97M-V": 3.6, "PBE0-D3(BJ)": 2.9, "r²SCAN-D4": 3.1, "LC-ωPBE-D3(BJ)": 3.7, "ωB97M-V in C-PCM": 3.6}}], "net_reaction": {"about": "That bond's reaction with the neutral reagent, between separate molecules in the continuum with no explicit water, each at 1 mol/L but for water, which is pure. The form of [OH][Al]([OH])(<-[OH2])[O][Al]([OH])(<-[OH2])[F] that is used has OH(Al) and OH(Al)(Al) in place of the named form's O(Al)(Al) and OH₂(Al), since none was found that is clearly lower by ωB97M-V. Against eight measured equilibria, ωB97M-V's net reactions are 28 kJ/mol (109%) too favourable for the four in which HF replaces a borate's OH, and 6 (47%) off on average for the rest.", "smiles": "Cl + [OH][Al]([OH])(<-[OH2])[O][Al]([OH])(<-[OH2])[F] >> [OH][Al](<-[OH2])([F])[Cl] + [OH][Al]([OH])([OH])<-[OH2]", "free_energy_at_25_C_kJ_per_mol": {"ωB97M-V": 1.3, "PBE0-D3(BJ)": 4.4, "r²SCAN-D4": 7.7, "LC-ωPBE-D3(BJ)": 4.1, "CCSD(T)": -0.1, "ωB97M-V in C-PCM": 15.3}, "energy_without_thermal_terms_by_ωB97M-V_kJ_per_mol": 12.7}, "starts_in_the_search": 11162, "series": ["M(OH)F(H₂O)–OM(OH)₂(H₂O), in which what changes is the element M", "Al(OH)F(H₂O)–OAl(OH)₂(H₂O) with each etchant"], "structures_ang": {"the separate cluster": ["O 0.188 0.718 1.629", "Al 0.192 -1.062 1.179", "O -1.092 -1.933 1.940", "O 1.684 -1.847 1.555", "O -0.029 -0.816 -0.615", "Al -0.517 0.610 -1.654", "O 0.521 0.800 -3.027", "O -0.513 1.889 -0.435", "F -2.091 0.299 -2.218", "H -0.220 1.012 2.460", "H -2.003 -1.649 1.789", "H 2.509 -1.476 1.215", "H 0.140 -1.624 -1.130", "H 1.460 0.973 -2.879", "H -0.104 1.355 0.838", "H -0.126 2.751 -0.647"], "the reactants' complex": ["O -0.537 -2.645 0.868", "Al -1.100 -1.786 -0.569", "O -0.128 -2.127 -2.006", "O -2.826 -1.871 -0.746", "O -0.523 -0.111 -0.178", "Al 1.234 0.467 0.154", "O 1.788 -0.462 -1.475", "O 0.630 1.363 1.760", "F 2.869 1.008 0.420", "Cl -2.149 2.345 -1.247", "O -1.721 2.508 1.839", "O 0.870 2.068 -0.927", "O 1.533 -1.137 1.221", "H -0.435 -3.606 0.841", "H 0.013 -3.039 -2.294", "H -3.220 -1.561 -1.573", "H 1.156 -1.188 -1.795", "H 2.688 -0.822 -1.491", "H -0.283 1.793 1.806", "H 1.260 1.981 2.163", "H 1.320 2.883 -0.651", "H -1.997 2.509 0.891", "H -2.379 1.958 2.293", "H -0.082 2.308 -1.098", "H -1.148 0.598 -0.458", "H 2.372 -1.597 1.067", "H 0.797 -1.838 1.185"], "saddle 1": ["O 0.841 -2.078 -0.197", "Al 0.882 -0.863 1.094", "O 2.456 -0.145 1.371", "O 0.031 -1.503 2.487", "O -0.053 0.467 0.328", "Al -0.901 0.667 -1.283", "O -0.506 -1.002 -2.009", "O 2.948 1.406 -0.774", "F -1.833 1.478 -2.478", "Cl -0.994 3.181 0.961", "O -2.562 -1.321 1.712", "O -2.506 0.167 -0.412", "O 0.622 1.614 -1.882", "H 0.665 -3.002 0.027", "H 3.178 -0.684 1.722", "H 0.202 -1.114 3.356", "H -0.072 -1.028 -2.877", "H 0.063 -1.578 -1.342", "H 2.840 0.850 0.048", "H 3.272 2.266 -0.465", "H -3.328 0.053 -0.913", "H -3.094 -0.915 2.413", "H -1.640 -1.393 2.085", "H -2.534 -0.413 0.424", "H -0.204 1.323 0.820", "H 0.682 2.016 -2.761", "H 1.545 1.549 -1.456"], "intermediate 1": ["O 0.922 -2.130 -0.415", "Al 0.931 -1.041 0.978", "O 2.514 -0.409 1.388", "O -0.047 -1.684 2.286", "O 0.003 0.402 0.429", "Al -0.886 1.005 -1.138", "O -0.742 -0.805 -1.866", "O 3.007 1.546 -0.397", "F -1.656 1.557 -2.606", "Cl -1.061 3.104 -0.079", "O -2.616 -1.269 1.586", "O -2.608 0.451 -0.392", "O 0.861 1.368 -1.887", "H 1.756 -2.257 -0.890", "H 3.219 -1.002 1.680", "H 0.166 -2.549 2.661", "H -1.577 -1.283 -1.984", "H -0.101 -1.429 -1.383", "H 2.908 0.842 0.302", "H 3.053 2.384 0.088", "H -2.606 -0.180 0.400", "H -3.105 -0.954 2.361", "H -1.689 -1.449 1.909", "H -3.225 1.169 -0.181", "H -0.022 1.130 1.071", "H 0.921 2.002 -2.618", "H 1.678 1.480 -1.302"], "saddle 2": ["O 2.088 -0.071 -0.443", "Al 0.802 -0.186 1.018", "O 1.946 -1.274 1.876", "O -0.180 -1.664 0.202", "O -0.306 0.952 0.127", "Al -0.848 0.414 -2.767", "O 0.901 0.558 -2.629", "O -2.624 0.867 1.319", "F -1.640 1.884 -2.420", "Cl -1.281 0.020 -4.894", "O -0.501 -0.216 2.546", "O 1.682 1.424 1.885", "O -1.528 -0.933 -1.857", "H 1.672 0.149 -1.347", "H 1.710 -1.558 2.768", "H 0.325 -2.470 0.019", "H 2.692 -0.819 -0.562", "H 1.430 0.524 -3.437", "H -1.825 0.983 0.718", "H -3.195 0.228 0.866", "H 2.200 1.231 2.684", "H -0.613 -1.063 3.006", "H -1.411 0.089 2.275", "H 1.116 2.183 2.102", "H 0.028 1.837 -0.063", "H -0.716 -1.432 -0.634", "H -1.925 -1.657 -2.360"], "the products' complex": ["O -2.031 -0.208 2.139", "Al -0.499 -1.017 2.518", "O -0.554 -1.636 4.151", "O -0.272 -2.236 1.247", "O 0.767 0.188 2.207", "Al -0.703 0.665 -1.485", "O 0.775 0.762 -0.287", "O -1.929 1.083 -0.060", "F -1.956 0.386 -2.681", "Cl -0.558 2.957 -1.956", "O 3.026 0.912 -1.852", "O -0.837 -1.218 -1.038", "O 0.634 0.235 -2.877", "H -2.856 -0.701 2.238", "H 0.191 -2.164 4.467", "H 0.545 -2.754 1.238", "H 0.778 0.561 0.716", "H 1.693 0.854 -0.618", "H -1.984 0.551 0.821", "H -1.984 2.025 0.162", "H -1.656 -1.643 -1.334", "H 3.442 1.763 -2.065", "H 3.751 0.267 -1.819", "H -0.584 -1.630 -0.136", "H 0.809 0.969 2.777", "H 0.412 0.545 -3.769", "H 1.578 0.483 -2.704"]}, "run_times": ["search by a learned potential (OrbMol-v2) plus a model of solvation (27 atoms): 879 s on 32 vCPUs (Intel Xeon).", "convergence of saddles, with the descents to their ends, by B3LYP-D4 in C-PCM water, in PySCF, 3 runs (27 atoms): 623 to 860 s each on 16 vCPUs (AMD EPYC, Intel Xeon).", "relaxation of the lowest candidates by B3LYP-D4 in C-PCM water, in PySCF, 3 runs (27 atoms): 537 to 856 s each on 16 vCPUs (AMD EPYC).", "search by a learned potential (OrbMol-v2) plus a model of solvation, 8 runs (11 to 27 atoms): 55 to 958 s each on 16 vCPUs (AMD EPYC, Intel Xeon).", "vibrations by B3LYP-D4 in C-PCM water, in PySCF, 6 runs (27 atoms): 570 to 882 s each on 32 vCPUs (AMD EPYC, Intel Xeon).", "def2-TZVPD single points in PySCF, in four functionals in SMD water, and in ωB97M-V also in C-PCM and a vacuum, 6 runs (27 atoms): 547 to 688 s each on 8 vCPUs (AMD EPYC).", "relaxation of the lowest candidates by B3LYP-D4 in C-PCM water, in PySCF, 2 runs (16 atoms): 153 to 244 s each on 8 vCPUs (AMD EPYC).", "vibrations by B3LYP-D4 in C-PCM water, in PySCF, 2 runs (16 atoms): 199 to 243 s each on 16 vCPUs (AMD EPYC).", "def2-TZVPD single points in PySCF, in four functionals in SMD water, and in ωB97M-V also in C-PCM and a vacuum, 6 runs (2 to 16 atoms): 9 to 351 s each on 4 vCPUs (AMD EPYC).", "relaxation of the lowest candidates by B3LYP-D4 in C-PCM water, in PySCF, 4 runs (2 to 11 atoms): 16 to 324 s each on 4 vCPUs (AMD EPYC).", "vibrations by B3LYP-D4 in C-PCM water, in PySCF, 4 runs (2 to 11 atoms): 7 to 184 s each on 4 vCPUs (AMD EPYC, Intel Xeon).", "search by a learned potential (OrbMol-v2) plus a model of solvation, 3 runs (2 to 10 atoms): 9 to 229 s each on 4 vCPUs (AMD EPYC)."]}